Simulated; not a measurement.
{"formula": "Sr5TeSe4", "space_group": "I4/m", "property": "surface energy and band edges", "of": {"face": "(1 1 0)", "terminations": ["SrTe, with SrSe at 1.42 Å beneath it as cut", "SrSe, with SrSe at 1.46 Å and SrSe at 2.76 Å beneath it as cut"]}, "method": {"name": "r²SCAN+rVV10 on a slab, with HSE06 for the band edges that are marked so", "program": "dft", "known_error": "In our tests on ten faces, ionisation energies were on average 0.4 eV off in HSE06 and 0.8 in r²SCAN, and up to 1.1 and 1.7 too low (MgO), and seven faces' affinities 0.3 and 0.4 eV off on average, and up to 0.9 and 1.2; the surface energy is untested."}, "notes": ["The cut breaks 8.9 Sr–Se (3.13 to 3.18 Å) and 4.5 Sr–Te (3.27 Å) bonds per nm², for the two new faces together.", "The slab's two sides differ, so its energy and stress are their means, and any pair of numbers is in the order of the terminations.", "The slab is bare and stoichiometric. A learned potential (PET-OMat) chose its cut and starting positions, from which r²SCAN+rVV10 relaxed it, with its middle held. A reconstruction may have been missed.", "The remaining notes are on the crystal's structure and ground state.", "The gap in r²SCAN+rVV10 is typically 20 to 30% too narrow, by our tests.", "With spin–orbit coupling a gap in r²SCAN+rVV10 is usually too narrow, so it needn't be nearer the real one than the gap without."], "values": {"mean_surface_energy_J_per_m2": 0.69, "ionisation_energy_eV": [5.26, 4.68], "electron_affinity_eV": [2.81, 2.24], "ionisation_energy_hse06_eV": [5.5, 4.93], "electron_affinity_hse06_eV": [2.62, 2.05], "mean_tensile_surface_stress_averaged_over_directions_N_per_m": 0.5, "outer_atoms_move_out_from_slab_middle_A": [{"Sr": -0.19, "Te": 0.21}, {"Sr": -0.14, "Se": -0.01}]}, "structure": {"cell": {"a": 10.001, "c": 6.344}, "sites": [["Sr", "2a", 0, 0, 0], ["Sr", "8h", 0.1907, 0.3953, 0], ["Te", "2b", 0, 0, 0.5], ["Se", "8h", 0.1025, 0.6991, 0]], "relaxed_in": "r²SCAN+rVV10", "starting_structure": "a calculated one from the Alexandria database", "slab": {"atoms": 30, "thickness_A": 21.2, "surface_cell": {"a": 6.34, "b": 7.75, "gamma": 65.8}}}, "ground_state": {"method": "r²SCAN+rVV10", "program": "dft", "energy_above_hull_meV_per_atom": 18, "magnetic_order": "none"}, "notes_on_the_results": {"notes": ["The values leave out spin–orbit coupling, which takes the crystal's gap from 2.45 to 2.27 eV, and can move both band edges.", "Another cut of this face gives 0.71 J/m²."]}, "run_times": {"this_property": ["The learned potential PET-OMat, first guess at the structure, which DFT may not use (10 atoms): 6 s on 4 vCPUs (AMD EPYC).", "The learned potential PET-OMat, screening and relaxations of candidate slabs, 3 runs (at most 128 atoms): from 27 s (1 face) to 2.5 min (14 faces) on 16 vCPUs, summing to 3.6 min.", "r²SCAN+rVV10 relaxation in a fixed cell, 8 runs (cell with vacuum): from 13 s (40 atoms, 4 k-points, 4 steps) to 65 s (60 atoms, 6 k-points, 4 steps) on 16 vCPUs, summing to 4.4 min.", "r²SCAN+rVV10 single point, 11 runs: from 8 s (20 atoms, 32 k-points) to 69 s (60 atoms, 8 k-points, cell with vacuum) on 16 vCPUs (Intel Xeon), summing to 5.7 min.", "r²SCAN+rVV10 single point, 6 runs: from 10 s (10 atoms, 32 k-points) to 61 s (40 atoms, 2 k-points, cell with vacuum) on 4 vCPUs (Intel Xeon), summing to 3.1 min.", "r²SCAN+rVV10 single point with band energies, 4 runs (cell with vacuum): from 67 s (60 atoms, 8 k-points, bands at 15 k-points) to 3.3 min (60 atoms, 8 k-points, bands at 14 k-points) on 16 vCPUs, summing to 7.2 min.", "r²SCAN+rVV10 single point with band energies, 2 runs (10 atoms, bands at 1 k-point): 11 s (24 k-points) and 12 s (45 k-points) on 4 vCPUs (Intel Xeon).", "HSE06 single point with band energies (10 atoms, 45 k-points, bands at 3 k-points): 26 s on 16 vCPUs (AMD EPYC).", "HSE06 single point, 4 runs (cell with vacuum): from 21 s (20 atoms, 4 k-points) to 82 s (40 atoms, 4 k-points) on 16 vCPUs, summing to 3.6 min.", "Together these used 6.9 vCPU-hours.", "These runs were for 4 cuts of its faces together."]}}